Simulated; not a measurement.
{"formula": "Bi2S3", "space_group": "Pnma", "property": "the elastic constants, and the bulk, shear and Young's moduli", "method": {"name": "small strains, starting from the crystal as relaxed in revPBE+D3", "program": "our DFT code", "run_in": "revPBE+D3", "as_run": ["Our DFT code strained the relaxed crystal, in revPBE+D3."], "in_general": "The cell is strained slightly along each independent direction, its atoms are relaxed, and the elastic constants are read from the stresses, in the ground state's own method and magnetic order. The moduli are Hill's means for a dense polycrystal at 0 K. They say how a perfect crystal gives at first, and nothing of when it yields or breaks. Our DFT code, VASP or ABINIT gives the forces and stresses, and our own scripts fit the constants to them. Outside our DFT code they also relax the atoms, and they correct VASP's stress for its cutoff."}, "notes": ["Our DFT code strained the relaxed crystal, in revPBE+D3."], "values": {"bulk_modulus_in_GPa": 48, "shear_modulus_in_GPa": 27, "Young's_modulus_in_GPa": 67}, "structure": {"cell": {"a": 10.999, "b": 3.957, "c": 10.863}, "sites": [["Bi", "4c", 0.0003, 0.25, 0.1755], ["Bi", "4c", 0.3299, 0.25, 0.9689], ["S", "4c", 0.0511, 0.25, 0.6292], ["S", "4c", 0.2199, 0.25, 0.3019], ["S", "4c", 0.3773, 0.25, 0.5587]], "relaxed_in": "revPBE+D3", "starting_structure": "a measured one from the Crystallography Open Database"}, "notes_on_the_results": {"notes": ["Elastic constants in GPa (atoms relaxed under strains of about 1%, x along a and y in the plane of a and b): C₁₁ = 75.8, C₁₂ = 30.6, C₁₃ = 27.5, C₂₂ = 94.9, C₂₃ = 33.5, C₃₃ = 78.1, C₄₄ = 39.0, C₅₅ = 27.9, C₆₆ = 17.9.", "A polycrystal, by Hill's mean: bulk modulus 47.7 GPa, shear modulus 26.6 GPa, Young's modulus 67.3 GPa, Poisson's ratio 0.26."]}, "run_times": {"this_calculation": ["Our DFT code, revPBE+D3 relaxation in a fixed cell for the elastic constants, 7 runs (20 atoms, 40 k-points): from 9 s (3 steps) to 34 s (6 steps) on 16 vCPUs, summing to 2.8 min."]}}